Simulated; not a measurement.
{"formula": "Rb3SmP2S8", "space_group": "P2_1", "property": "band gap under pressure", "method": {"name": "r²SCAN+rVV10, from cells of slightly less and more volume with the shape and atoms relaxed, at 0 K", "program": "our DFT code", "known_error": "In our tests of r²SCAN on nine mostly stiff crystals without moments, the gap's dE/d ln V was on average 1.0 eV from the measured one and its dE/dP 7 meV per GPa, though a soft crystal's error per GPa can be many times that; none of those tests used our PAW files with 4f in the core."}, "notes": ["With 4f held in the core, the band edges are those of the other electrons, and the real crystal may have a 4f level between them.", "The remaining notes are on the crystal's structure and ground state.", "Sm is calculated as trivalent, with its 4f electrons held in the core, so their moment and levels are left out. Its PAW file is pslibrary's, regenerated with an added f projector that was set by agreement with VASP.", "Sm's empty 4f level may really lie below the conduction band, and narrow the gap.", "The gap in r²SCAN+rVV10 is usually too narrow, unless a real 4f level lies inside it."], "structure": {"cell": {"a": 9.624, "b": 6.758, "c": 11.373, "beta": 89.37}, "sites": [["Rb", "2a", 0.0995, -0.001, 0.347], ["Rb", "2a", 0.1348, 0.4961, 0.0878], ["Rb", "2a", 0.3421, 0.5, 0.5657], ["Sm", "2a", 0.3888, 0.9792, 0.8493], ["P", "2a", 0.1302, 0.0018, 0.6857], ["P", "2a", 0.4067, 0.0192, 0.1607], ["S", "2a", 0.0564, 0.5072, 0.3917], ["S", "2a", 0.1497, 0.7523, 0.7891], ["S", "2a", 0.1585, 0.242, 0.7938], ["S", "2a", 0.2302, 0.9987, 0.0633], ["S", "2a", 0.3039, 0.9975, 0.5805], ["S", "2a", 0.3981, 0.2592, 0.2695], ["S", "2a", 0.433, 0.5748, 0.9557], ["S", "2a", 0.4307, 0.7703, 0.2591]], "relaxed_in": "r²SCAN+rVV10", "starting_structure": "a calculated one from the Materials Project"}, "values": {"gap_slope_with_pressure_meV_per_GPa": -68.3, "gap_slope_with_log_volume_eV": 1.48, "least_direct_gap_slope_with_log_volume_eV": 1.53, "hydrostatic_bulk_modulus_GPa": 21.7}, "ground_state": {"method": "r²SCAN+rVV10", "program": "our DFT code", "energy_above_hull_meV_per_atom": 0, "band_gap_eV": 2.41, "magnetic_order_without_4f_moments": "none"}, "notes_on_the_results": {"notes": ["With 2% less and more volume (steps of 0.02 in ln V), and the shape and atoms relaxed, the pressure changes by +0.47 and −0.40 GPa, which is a bulk modulus of 21.7 GPa. Each 1% of volume changes a by 0.33%, b by 0.28% and c by 0.39%, and the angles too.", "The r²SCAN+rVV10 gap changes by −28 meV when squeezed and by +31 meV when stretched, so dE/d ln V is 1.48 eV and dE/dP is −68.3 meV per GPa.", "The least direct gap changes by −29 meV when squeezed and by +32 meV when stretched, so its dE/d ln V is 1.53 eV and its dE/dP is −70.4 meV per GPa."]}, "run_times": {"this_property": ["Our DFT code, r²SCAN+rVV10 relaxation in a fixed cell, 9 runs (28 atoms, 60 k-points): from 44 s (3 steps) to 94 s (7 steps) on 16 vCPUs (AMD EPYC), summing to 10 min.", "Our DFT code, r²SCAN+rVV10 single point with band energies, 3 runs (28 atoms, 12 k-points): from 13 s (bands at 22 k-points) to 17 s (bands at 26 k-points) on 16 vCPUs (AMD EPYC), summing to 47 s.", "Together these used 2.9 vCPU-hours."]}}